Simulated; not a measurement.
{"formula": "Rh5Ge7", "space_group": "I4mm", "property": "a calculation that gave no result", "of": {"calculation": "a search for hops in a learned potential", "settings": {"ion": "Ge", "by": "vacancy"}}, "method": {"name": "a search for hops in a learned potential, for the crystal as relaxed in r²SCAN", "program": "UPET 0.3.1, and the DFT code"}, "structure": {"cell": {"a": 8.003, "c": 6.069}, "sites": [["Rh", "2a", 0, 0, 0], ["Rh", "8d", 0.2488, 0, 0.3432], ["Ge", "2a", 0, 0, 0.6098], ["Ge", "4b", 0, 0.5, 0.0949], ["Ge", "8c", 0.2145, 0.2145, 0.0146]], "relaxed_in": "r²SCAN", "starting_structure": "a calculated one from the Alexandria database"}, "ground_state": {"method": "r²SCAN", "program": "dft", "energy_above_hull_meV_per_atom": 69, "magnetic_order": "none"}, "notes_on_the_results": {"notes": ["No barrier is given for Ge by vacancies, since the lowest path that was found between Ge's own sites needs a hop of 3.14 Å, while Rh's lie 2.37 Å from them, so that a cycle of jumps through those, which isn't tried, may be lower. So DFT had no sound path to calculate. The search ran in the learned potential PET-MAD, in a supercell of 48 atoms that repeats every 10.0 Å, with the crystal's lattice held. The vacancy and its saddles were then relaxed again in a cell of 288 atoms (16.6 Å), whose energies are given. The vacancy is lowest at Ge2. It is 0.20 eV higher at Ge3 and 1.08 eV higher at Ge1. Energies are counted from the vacancy's lowest form. The vacancy's lowest hops are one from Ge3 to Ge3, of 3.14 Å, with its saddle at 0.66 eV; one from Ge2 to Ge3, of 2.90 Å, at 0.77 eV; one from Ge2 to Ge2, of 3.03 Å along c, at 1.26 eV. Of 9 candidate hops, 4 were followed to a saddle, and 1 of those proved to be several hops in a row. As the potential relaxes them, without DFT, the hops that it followed to a saddle cross the crystal along c at 0.66 eV, which fails a check and may be far off. That figure doesn't count as a value. Every barrier, place, length and energy here, but the perfect crystal's, comes from structures that the learned potential relaxed and DFT didn't. Within one search, any second potential only recalculates the energies, with no atom moved, and its figures aren't given here."]}, "run_times": {"this_calculation": ["The learned potential PET-MAD, relaxations and nudged elastic bands for a vacancy's hops, then single points of the smaller cell in PET-OMat (47 atoms, at least 4 paths, minima and saddles relaxed again with 287 atoms): 3.8 min on 16 vCPUs (AMD EPYC)."]}}